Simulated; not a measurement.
{"formula": "TlBiTe2", "space_group": "R-3m", "property": "phonon spectrum", "method": {"name": "harmonic phonons by finite displacements in r²SCAN+rVV10", "program": "The DFT code for the forces and phonopy 4.13 for the interpolation, with our own scripts for the force constants and sums", "known_error": "In our tests of r²SCAN on insulators without moments, the highest optical frequency at Γ, without any longitudinal shift, was typically 1.3% from the measured one (91 crystals) and the entropy at 298 K 1.2% (62), with nine in ten within about 6 and 4%, but one soft polar mode was 30% too low."}, "notes": ["The force constants are from frozen waves at 4 distinct wavevectors, on a superlattice that is at least 9 Å across.", "The LO–TO splitting is from Born charges and ε∞ found by perturbation theory with r²SCAN.", "The optical frequencies at Γ are without the shift of the longitudinal modes.", "On a superlattice under 10 Å across the displacements may be off by 5% or more, since it has few of the long waves on which they rest.", "The sums over the modes are given whether or not the crystal survives to each temperature, and leave out anharmonicity and thermal expansion.", "An instability between the calculated wavevectors could be missed, as could a weak one to a uniform strain.", "The Debye temperature is that of a Debye spectrum with the same mean frequency, and can lie far from the usual one, which rests on the sound waves.", "The dispersion's lines are in the reciprocal axes of the conventional cell, and run from Γ up to the wave that doubles the primitive cell. A point with * is interpolated, which is least sure for the lowest branches, and can make a real mode imaginary. At ζ = 0 the longitudinal modes have their shift for that direction. On a superlattice under 10 Å across, a low mode with * can be off by half or more, as one was in our test of HfVGe.", "Wavevectors q are in the reciprocal axes of the conventional cell.", "The vibrations are calculated without spin–orbit coupling, which can shift them with such heavy atoms.", "The remaining notes are on the crystal's structure and ground state.", "Without spin–orbit coupling, the gap in r²SCAN+rVV10 of a compound of Pb, Bi or Po can be far wider than the real one, as it is in PbTe and Bi₂Te₃.", "With spin–orbit coupling a gap in r²SCAN+rVV10 is usually too narrow, so it needn't be nearer the real one than the gap without."], "structure": {"cell": {"a": 4.522, "c": 23.504}, "sites": [["Tl", "3a", 0, 0, 0], ["Bi", "3b", 0, 0, 0.5], ["Te", "6c", 0, 0, 0.242]], "relaxed_in": "r²SCAN+rVV10", "starting_structure": "a calculated one from the Materials Project"}, "values": {"has_imaginary_modes": false, "highest_frequency_cm-1": 135, "optical_frequencies_at_gamma_cm-1": [46, 46, 49, 58, 58, 101, 101, 109, 111], "highest_longitudinal_frequency_at_gamma_cm-1": 130, "frequencies_at_zone_boundary_cm-1": {"q = (0, 1/2, 1)": [26, 27, 36, 49, 51, 69, 70, 79, 98, 98, 103, 108], "q = (0, 0, 3/2)": [28, 28, 36, 36, 40, 56, 82, 82, 99, 99, 113, 135], "q = (1/2, 0, 1/2)": [37, 40, 42, 43, 47, 66, 80, 89, 94, 95, 107, 115]}, "dispersion_cm-1": {"(ζ, 0, 0)": {"ζ = 0": [0, 0, 0, 46, 46, 49, 58, 101, 101, 109, 111, 123], "ζ = 3/8*": [35, 36, 42, 44, 49, 69, 80, 88, 92, 95, 100, 119], "ζ = 3/4*": [28, 33, 38, 43, 53, 65, 81, 93, 98, 101, 108, 112], "ζ = 9/8*": [27, 32, 39, 39, 40, 56, 77, 92, 98, 100, 111, 127], "ζ = 3/2": [26, 27, 36, 49, 51, 69, 70, 79, 98, 98, 103, 108]}, "(ζ, ζ, 0)": {"ζ = 0": [0, 0, 0, 46, 46, 49, 58, 101, 101, 109, 111, 123], "ζ = 1/6*": [32, 38, 41, 42, 54, 62, 79, 88, 93, 96, 105, 117], "ζ = 1/4*": [34, 37, 39, 44, 54, 70, 83, 88, 91, 96, 105, 106], "ζ = 1/3*": [37, 39, 40, 43, 65, 66, 89, 89, 90, 93, 98, 100], "ζ = 1/2": [26, 27, 36, 49, 51, 69, 70, 79, 98, 98, 103, 108]}, "(0, 0, ζ)": {"ζ = 0": [0, 0, 0, 46, 46, 58, 58, 73, 101, 101, 109, 130], "ζ = 3/8*": [10, 10, 12, 45, 45, 61, 61, 71, 101, 101, 110, 131], "ζ = 3/4*": [19, 19, 24, 42, 42, 66, 69, 69, 101, 101, 112, 133], "ζ = 9/8*": [25, 25, 34, 39, 39, 60, 78, 78, 100, 100, 113, 135], "ζ = 3/2": [28, 28, 36, 36, 40, 56, 82, 82, 99, 99, 113, 135]}}, "density_of_states": {"bin_width_cm-1": 10, "percent_of_modes": [0, 0, 3, 19, 14, 7, 7, 4, 11, 20, 10, 5, 1, 0]}, "mean_frequency_cm-1": 70, "mean_frequency_by_element_cm-1": {"Tl": 43, "Bi": 64, "Te": 87}, "debye_temperature_of_the_mean_frequency_K": 135, "widest_gap_cm-1": 0, "zero_point_energy_meV_per_atom": 13.1, "vibrational_free_energy_meV_per_atom": {"50 K": 10, "100 K": -1, "200 K": -39, "298 K": -90, "600 K": -290, "1000 K": -616}, "vibrational_entropy_J_per_K_mol_atoms": {"50 K": 13.9, "100 K": 28.1, "200 K": 44.6, "298 K": 54.4, "600 K": 71.7, "1000 K": 84.4}, "isochoric_heat_capacity_J_per_K_mol_atoms": {"50 K": 17.7, "100 K": 22.7, "200 K": 24.3, "298 K": 24.7, "600 K": 24.9, "1000 K": 24.9}, "isochoric_specific_heat_at_298_K_J_per_g_K": 0.148, "mean_on_site_force_constant_N_per_m": {"Tl": 25, "Bi": 61, "Te": 60}, "rms_displacement_along_one_axis_at_298_K_Å": {"Tl": 0.152, "Bi": 0.12, "Te": 0.106}, "rms_displacement_along_one_axis_at_0_K_Å": {"Tl": 0.045, "Bi": 0.039, "Te": 0.041}, "rms_displacement_by_axis_at_298_K_Å": {"Tl": {"c": 0.148, "perpendicular to c": 0.153}, "Bi": {"c": 0.13, "perpendicular to c": 0.115}, "Te": {"c": 0.111, "perpendicular to c": 0.104}}}, "ground_state": {"method": "r²SCAN+rVV10", "program": "dft", "energy_above_hull_meV_per_atom": 0, "magnetic_order": "none"}, "notes_on_the_results": {"notes": ["The zone's boundary is listed only where a wave doubles the cell. The softest mode there has 49% of its kinetic energy on Tl, 32% on Bi and 18% on Te, and moves the atoms mostly along c. Tl moves furthest.", "The spectrum has no gap wider than 6 cm⁻¹."]}, "run_times": {"this_property": ["r²SCAN+rVV10 single point (4 atoms, 400 k-points): 10 s on 4 vCPUs (AMD EPYC).", "r²SCAN+rVV10 single point, 18 runs: from 9 s (4 atoms, 400 k-points) to 21 s (8 atoms, 200 k-points) on 16 vCPUs (AMD EPYC), summing to 4.3 min.", "r²SCAN DFPT permittivity and Born charges with their ground state (4 atoms, 256 k-points, further k-points of its own for the field's response): 40 s on 16 vCPUs (Intel Xeon).", "phonopy, phonon spectrum and thermal properties from given force constants (4 atoms): 2 s on 4 vCPUs (Intel Xeon).", "phonopy, phonon density of states from given force constants (4 atoms): 2 s on 4 vCPUs (Intel Xeon).", "phonopy, phonon dispersion from given force constants (4 atoms): 2 s on 4 vCPUs (Intel Xeon).", "Together these used 81 vCPU-minutes."]}}